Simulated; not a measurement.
{"formula": "La2ZnCoO6", "space_group": "R-3", "property": "relaxed structure and formation energy", "method": {"name": "r²SCAN+U (U = 2.3 eV on Co)", "program": "dft", "known_error": "On oxides and halides with a U in our tests, it missed measured formation enthalpies by 0.03 eV per atom and volumes by 1% on average. Its competing phases and elements may have used any of our builds. Put on one zero, their energies agreed within 0.13 meV per atom in nine of ten, but about one magnetic run in fifty ended in another state."}, "notes": ["A learned potential took the relaxation's first steps, and DFT finished it. No distortion of lower symmetry was looked for, except any that an order of spins or orbitals brings, so the crystal may be unstable against one.", "The hull is built from a list of measured and predicted phases of these elements, in the same method. Most of those were relaxed by a learned potential and then loosely by DFT, which in a few left the potential's cell as it was.", "The energies of the metals with a U, and of O₂, F₂ and Cl₂, each have a shift that is fitted to measured formation enthalpies.", "Through its 9 O, La shares faces with 1 Zn and 1 Co, edges with 6 La, 3 Zn and 3 Co, and corners with 6 La. Through its 6 O, Zn shares faces with 2 La, edges with 6 La, and corners with 6 Co. Through its 6 O, Co shares faces with 2 La, edges with 6 La, and corners with 6 Zn.", "The formation energy is relative to double hcp La, hcp Zn, Co's fitted energy and O₂'s fitted energy.", "The relaxed crystal is itself among the listed phases, one from the Materials Project.", "Its gap is called direct or indirect in the zone of the magnetic cell, which is twice as large as the crystal's primitive cell and folds its bands.", "In our tests on oxides, the gap in r²SCAN with a U missed measured ones by 0.5 eV on average, and was about as often too wide as too narrow.", "r²SCAN+U can choose the wrong magnetic order, or give one to a crystal that really has none."], "caution": "Some of these results are doubtful; see the notes after them.", "values": {"formation_energy_eV_per_atom": -2.594, "energy_above_hull_meV_per_atom": 0, "band_gap_eV": 1.59, "gap_is_direct": false, "least_direct_gap_eV": 1.6, "density_g_per_cm3": 7.13, "volume_Å3_per_atom": 11.6, "magnetic_order": "antiferromagnetic", "kind_of_order_is_decided_in_this_method": true, "net_moment_μB_per_formula_unit": 0.0, "dimensions_of_bonding": 3, "is_polar": false, "nearest_neighbours_Å": {"Co–O": 1.88, "Zn–O": 2.04, "La–O": 2.44}, "neighbours": {"La": "9 O (3 at 2.44, 3 at 2.71 and 3 at 2.76 Å) [3 more O at 3.09 Å]", "Zn": "6 O at 2.04 Å [ZnO₆ octahedron]", "Co": "6 O at 1.88 Å [CoO₆ octahedron]", "O": "1 Co at 1.88 Å, 1 Zn at 2.04 Å (Co–O–Zn 161°) and 3 La (1 at 2.44, 1 at 2.71 and 1 at 2.76 Å)"}, "shortest_distances_of_other_pairs_Å": {"La–Co": 3.29, "La–Zn": 3.3, "La–La": 3.86, "Zn–Co": 3.87}, "lowest_mixture_of_other_formulas": [{"formula": "ZnCo2O4", "space_group": "Fd-3m", "share_of_atoms": 0.35, "formation_energy_eV_per_atom": -1.439, "structure_is_from": "the Materials Project"}, {"formula": "La2O2(O2)", "space_group": "C2/m", "share_of_atoms": 0.3, "formation_energy_eV_per_atom": -3.24, "structure_is_by_analogy": true}, {"formula": "La2O3", "space_group": "P-3m1", "share_of_atoms": 0.25, "formation_energy_eV_per_atom": -3.771, "structure_is_from": "the Materials Project"}, {"formula": "ZnO", "space_group": "P6_3mc", "share_of_atoms": 0.1, "formation_energy_eV_per_atom": -1.71, "structure_is_from": "the Materials Project"}], "energy_above_that_mixture_meV_per_atom": -4}, "structure": {"cell": {"a": 5.52, "c": 13.186}, "sites": [["La", "6c", 0, 0, 0.2506], ["Zn", "3a", 0, 0, 0], ["Co", "3b", 0, 0, 0.5], ["O", "18f", 0.0161, 0.449, 0.2478]], "relaxed_in": "r²SCAN+U (U = 2.3 eV on Co)", "before_relaxation": {"source": "a calculated one from the Materials Project", "space_group": "R-3", "cell": {"a": 5.592, "c": 13.249}, "sites": [["La", "6c", 0, 0, 0.2514], ["Zn", "3a", 0, 0, 0], ["Co", "3b", 0, 0, 0.5], ["O", "18f", 0.0182, 0.441, 0.2481]]}}, "notes_on_the_results": {"notes": ["No other structure of this formula was found to lie lower.", "Occupations of the d shells' natural orbitals, out of 1 for each spin, with U = 2.3 eV on Co: Co, majority 1.00 × 3, 0.56 × 2 and minority 0.99 × 2, 0.40 × 2, 0.17.", "The electrons with a U may settle in several states, and this is the lowest that a search found in this cell."]}, "run_times": {"relaxation_and_ground_state": ["r²SCAN+U single point, 20 runs: from 6 s (10 atoms, 80 k-points, light settings) to 41 s (10 atoms, 6×6×6 k-mesh, spin-polarised, light settings) on 4 vCPUs (AMD EPYC), summing to 5.4 min.", "r²SCAN+U single point, 7 runs (spin-polarised): from 6 s (20 atoms, 40 k-points, light settings) to 18 s (20 atoms, 108 k-points, light settings) on 16 vCPUs (AMD EPYC), summing to 74 s.", "r²SCAN+U search for the lowest filling of the orbitals, 3 runs (spin-polarised, light settings): from 10 s (20 atoms, 16 k-points) to 71 s (10 atoms, 3×3×3 k-mesh) on 4 vCPUs (AMD EPYC), summing to 2.1 min.", "r²SCAN+U relaxation (10 atoms, 80 k-points, spin-polarised, 6 steps): 15 s on 4 vCPUs (AMD EPYC).", "r²SCAN+U relaxation, 3 runs (10 atoms, spin-polarised): from 43 s (7×7×7 k-mesh, 5 steps) to 95 s (9×9×9 k-mesh, 5 steps) on 16 vCPUs (AMD EPYC), summing to 3.7 min.", "r²SCAN+U single point with band energies, 3 runs (20 atoms, 200 k-points, spin-polarised): from 12 s (bands at 23 k-points) to 18 s (bands at 47 k-points) on 16 vCPUs (AMD EPYC), summing to 43 s.", "Together these used 2.0 vCPU-hours."]}}